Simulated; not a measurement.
{"material": "an amorphous solid of 0.2% H, 33.2% N, 66.6% Si by atoms, at 2.9 g/cm³", "nominal_atomic_percent": {"H": 0.2, "N": 33.2, "Si": 66.6}, "how_its_cells_were_made": "Learned potentials (NEPs) cooled 6 melts of about 102 atoms (starting temperature 3100 to 3400 K) at 5.5 to 24 K/ps, at the stated density. Of several coolings of each, the amorphous one of lowest energy was annealed by the learned potential PET-MAD. The amorphous ones were 6 from NEP89. VASP, in r²SCAN+rVV10 without spin, then relaxed each glass's atoms at 0 K. Springs hindered gas molecules from forming while it was hot. The density is an input. So fast a quench leaves far more dangling bonds than a real film has, and the composition may really crystallise or unmix.", "cells": 6, "density": {"method": "It's an input.", "g_per_cm3": 2.9}, "pressure": {"method": "The static pressure at that density, in r²SCAN+rVV10 by our DFT code.", "known_error": "It was within 1.5 GPa of VASP's in 19 films. It depends on the quench, and isn't a prediction of a deposited film's stress.", "gpa": 6.3}, "thermal_conductivity": {"method": "Calculated by the harmonic theory of Allen and Feldman, in r²SCAN+rVV10 without spin, by our plane-wave PAW DFT code. That relaxed each cell's atoms again at its volume, to 0.003 eV/Å, and found its force constants by perturbation theory, at 500 eV and the k-point (¼, ¼, ¼). They were interpolated to 4×4×4 wavevectors. The long-ranged forces of the Born charges are left out in every cell, where the filled and empty levels at that k-point, which may be a defect's, lie within 0.5 eV, and the levels there are smeared by 0.05 eV. A mode's diffusivity sums its couplings to the others by the heat flux, and we gave that sum's delta function a Gaussian's standard deviation of 1.3 to 1.4 meV, which is four spacings of the lower half of the modes. The modes have Bose–Einstein statistics, and the structure is frozen at every temperature. Anharmonicity, the long free paths of sound waves, any electrons' heat and a film's interfaces are left out.", "known_error": "It failed its check, and can read far too low. For 17 films of silicon nitride, silicon and carbon at room temperature, it gave a median 0.7 of the measured value, and 0.4 to 1.0 for eight in ten. It told them apart no better than one constant does. Hydrogenated silicon came out at a third of the measured value, and a bulk diamond-like carbon at under a tenth. Three carbon films read 0.8 to 1.5 at room temperature, and 0.4 to 0.9 at 100 K.", "numerical_tests": "In tests on ten networks' cells, more k-points moved the value at 300 K by 1% or less, and the Born charges' forces by up to 3%. Twice the atoms raised silicon's by 11%. VASP's force constants, with our own sum, agreed within about 1% in one cell.", "cautions": ["Some of these results are doubtful; see the notes after them."], "at_300_k_w_per_m_k": 0.959, "its_standard_error_over_the_cells": 0.01, "by_cell_at_300_k_w_per_m_k": {"1": 0.933, "2": 0.939, "3": 0.966, "4": 1.02, "5": 0.946, "6": 0.949}, "thermal_diffusivity_at_300_k_mm2_per_s": 0.47, "by_temperature_w_per_m_k": {"100 K": 0.447, "150 K": 0.661, "200 K": 0.803, "250 K": 0.896, "300 K": 0.959, "400 K": 1.03, "500 K": 1.08, "600 K": 1.1}, "notes_on_the_results": {"cautions": ["In cell 5, some interpolated modes away from Γ are imaginary, and are left out.", "In cells 1, 4, 5 and 6, halving or doubling the Gaussian changes the value at 100 K by 10 to 16%."]}}, "minimum_thermal_conductivity": {"method": "Cahill and Pohl's formula, for comparison, with the speeds of sound from Voigt's averages of VASP's r²SCAN+rVV10 elastic constants. For those a learned potential proposed how the ions follow a strain.", "known_error": "For 17 films, the value at 300 K was a median 0.75 of the measured one, and 0.55 to 1.5 for eight in ten. It told them apart no better than one constant does.", "longitudinal_and_transverse_speeds_km_per_s": [8.87, 4.9], "at_300_k_w_per_m_k": 1.4, "at_high_temperature_w_per_m_k": 1.8}, "thermodynamics": {"method": "Our harmonic sums over the same r²SCAN+rVV10 modes of our DFT code, at constant volume.", "known_error": "They weren't checked against measurements. They leave out anharmonicity, expansion, the glass transition and the configurational entropy.", "heat_capacity_j_per_g_k": {"100 K": 0.228, "150 K": 0.386, "200 K": 0.517, "250 K": 0.621, "300 K": 0.703, "400 K": 0.818, "500 K": 0.89, "600 K": 0.936}, "vibrational_entropy_at_300_k_j_per_k_and_mole_of_atoms": 14.5, "zero_point_energy_mev_per_atom": 88.9}, "vibrations": {"method": "Our sums over the same harmonic r²SCAN+rVV10 modes and Allen–Feldman diffusivities of our DFT code, with the cells pooled. A participation ratio is 1 where all atoms share a mode's energy equally.", "known_error": "They weren't checked against measurements. In four cells of various glasses, VASP's wavenumbers agreed within about 5 cm⁻¹ (root mean square). So small a cell describes the lowest band poorly, and overstates a localised mode's participation ratio.", "columns": ["per cent of the modes", "their mean diffusivity in mm²/s", "per cent of the conductivity at 300 K", "their mean participation ratio at Γ"], "by_wavenumber_per_cm": {"0 to 100": [2.8, 1.274, 11.5, 0.2], "100 to 200": [14.2, 0.636, 27.8, 0.4], "200 to 300": [13.8, 0.621, 24.6, 0.5], "300 to 400": [15.8, 0.487, 19.8, 0.47], "400 to 500": [15.2, 0.31, 10.6, 0.41], "500 to 600": [9.7, 0.181, 3.3, 0.27], "600 to 700": [6.4, 0.142, 1.4, 0.22], "700 to 800": [2.5, 0.024, 0.1, 0.05], "800 to 900": [7.7, 0.055, 0.4, 0.11], "900 to 1000": [7.9, 0.079, 0.5, 0.14], "1000 to 1100": [3.8, 0.069, 0.1, 0.1], "1100 to 1200": [0.2, 0.001, 0.0, 0.02], "2100 to 2200": [0.1, 0.0, 0.0, 0.01]}}, "run_times": ["melt and quenches on learned NEPs in LAMMPS, and an anneal on PET-MAD-S 1.6, 6 runs (101 to 102 atoms): 4,191 to 4,742 s each on 4 vCPUs (AMD EPYC).", "r²SCAN+rVV10 relaxation, perturbation theory and Allen–Feldman sums in our DFT code, 6 runs (101 to 102 atoms): 562 to 702 s each on 16 vCPUs (AMD EPYC)."]}